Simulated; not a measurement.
{"formula": "TbPd2Ge", "space_group": "Pnma", "property": "plasma frequency and Fermi velocity", "method": {"name": "r²SCAN", "program": "Our DFT code and BoltzTraP2 26.3.1", "known_error": "In our tests on 28 metals, its plasma frequencies missed the measured ones by 13% in the median and were mostly too high, most of all in the magnets Fe and FeSn, at 1.7 and 2.6 times the measured."}, "notes": ["BoltzTraP2 interpolated the bands from 833 irreducible k-points. The sums over the Fermi surface are at 300 K, without spin–orbit coupling. The plasma frequency is Drude's, unscreened. All electrons are taken to have one mean free path λ, which isn't calculated. Correlations that make electrons heavier are left out.", "The remaining notes are on the crystal's structure and ground state.", "Tb is calculated as trivalent, with its 4f electrons held in the core, so their moment and levels are left out. Its PAW file is pslibrary's, regenerated with an added f projector that was set by agreement with VASP."], "values": {"plasma_frequency_eV": 2.32, "rms_fermi_velocity_1e5_m_per_s": 3.41, "resistivity_times_mean_free_path_1e-16_ohm_m2": 33.5, "lowest_plasma_frequency_eV": 1.87, "highest_plasma_frequency_eV": 2.7, "resistivity_times_mean_free_path_along_best_axis_1e-16_ohm_m2": 25.2, "resistivity_times_mean_free_path_along_worst_axis_1e-16_ohm_m2": 50.5}, "structure": {"cell": {"a": 7.395, "b": 7.06, "c": 5.59}, "sites": [["Tb", "4c", 0.0293, 0.25, 0.1471], ["Pd", "8d", 0.1812, 0.0515, 0.587], ["Ge", "4c", 0.3791, 0.25, 0.8539]], "relaxed_in": "r²SCAN", "starting_structure": "a calculated one from the Materials Project"}, "ground_state": {"method": "r²SCAN", "program": "our DFT code", "energy_above_hull_meV_per_atom": 0, "magnetic_order_without_4f_moments": "none"}, "notes_on_the_results": {"notes": ["The plasma frequency is 2.70 eV along b, 2.31 along a and 1.87 along c, with a root mean square of 2.32. On their own k-mesh, these sums have 0.32 states per eV and atom at the Fermi level.", "The resistivity times λ is 25.2 × 10⁻¹⁶ Ω m² along b, 33.2 along a and 50.5 along c, with a harmonic mean of 33.5."]}, "run_times": {"this_property": ["Our DFT code, r²SCAN single point with band energies, 8 runs (16 atoms, 160 k-points): from 19 s (bands at 54 k-points) to 36 s (bands at 320 k-points) on 16 vCPUs (AMD EPYC), summing to 3.8 min.", "BoltzTraP2, band interpolation and Boltzmann transport, 4 runs (16 atoms): from 2 s (6 bands, 54 irreducible k-points) to 8 s (8 bands, 833 irreducible k-points) on 4 vCPUs (Intel Xeon), summing to 16 s.", "Together these used 62 vCPU-minutes."]}}